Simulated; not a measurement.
{"material": "amorphous Zn₆₅In₃₀Ga₅ oxide", "family": "amorphous oxide semiconductors", "design": {"base": "Zn", "second": "Ga", "second_percent": 5, "third": "In", "third_percent": 30, "fourth": null, "fourth_percent": 0}, "nominal_atomic_percent": {"Ga": 2.3, "In": 13.79, "O": 54.02, "Zn": 29.89}, "method": "One cell of this glass, which learned potentials quenched from the melt and DFT then relaxed. One cell's values scatter about the glass's. Springs kept the hot anions from pairing. So fast a quench leaves more disorder than a real glass has, and the composition may really crystallise or unmix. VASP then calculated the cells in r²SCAN+rVV10 at one k-point, without spin. A cell counts as relaxed if no force is over 0.15 eV/Å. A learned potential proposes how the ions follow a strain or a field, and directions in which it slides are pinned. That can leave one cell's modulus a fifth too high. The moduli are Voigt's averages, an upper bound. Neighbours are counted within 1.32 times the cation's usual distance to its three nearest anions, and their means are over the cations. The mean bond length averages each kind of bond's median. The formation energy is from the elements' crystals and molecules, whose runs had their own cutoff and k-meshes, with no correction. The electrons' responses are plain r²SCAN's. ε∞ is from our DFT code, by perturbation theory on a 3×3×3 mesh, with the cells as VASP had relaxed them. The ions' part of κ is VASP's, with Born charges from a finite field at one k-point. The spectrum is VASP's, of independent electrons on a 3×3×3 mesh, with the empty bands raised by HSE06's shift. Tauc's line is fitted where α is 30,000 to 200,000 per cm, and no gap is given where it ends well below the cells' lowest transitions. The index is at 633 nm, from our DFT code's ε∞, with that spectrum's dispersion.", "check_against_measurements": {"summary": "Against measurements on dense films and bulk glasses of oxides and oxynitrides, this method's mean error, and its root-mean-square error in a change, were: density 1% low and 5% (45 cases); Young's modulus 18% low and 21% (29 cases); index 1% high and 3% (34 cases); dielectric constant κ 3% low and 37% (76 cases); Tauc gap 13% low and 23% (31 cases, and 1 with no value). Over amorphous materials of all sorts, they were 1% high and 2% for 50 bond lengths, and 1% high and 13% for 53 coordination numbers. No formation energy or thermal conductivity was compared. Those cases had ε∞ from VASP's finite field at one k-point, so the index and κ with our DFT code's ε∞ haven't been compared with measurements.", "properties": {"density": {"bar": "met", "least_change_taken_as_resolved": "12%"}, "Young's modulus": {"bar": "missed, with an error in a change of 21% (23% among films), against a bar of 11% and 64% for predicting no change", "least_change_taken_as_resolved": "26%"}, "refractive index": {"bar": "missed, with an error in a change of 4.1% among films, against a bar of 3.5% and 19% for predicting no change", "least_change_taken_as_resolved": "7%"}, "dielectric constant κ": {"bar": "missed, with an error in a change of 37% (45% among films), against a bar of 15% and 90% for predicting no change", "least_change_taken_as_resolved": "57%"}, "mean bond length": {"bar": "missed, with an error in a change of 2.7% among films, against a bar of 2% and 22% for predicting no change", "least_change_taken_as_resolved": "4%"}, "mean coordination number": {"bar": "missed, with an error in a change of 13% (15% among films), against a bar of 10% and 69% for predicting no change", "least_change_taken_as_resolved": "17%"}}}, "atoms_in_the_cell": {"Ga": 2, "In": 14, "O": 54, "Zn": 30}, "density_g_per_cm3": 6.033, "youngs_modulus_gpa": 93.913, "mean_coordination": 4.587, "mean_bond_length_angstrom": 2.049, "formation_energy_ev_per_atom": -1.636, "static_dielectric_constant": 12.806, "refractive_index": 2.156, "bulk_modulus_gpa": 98.849, "shear_modulus_gpa": 34.999, "electronic_dielectric_constant": 4.346, "hse06_gap_between_levels_at_gamma_ev": 2.371, "failures": [], "structure_from_the_learned_potential": {"cubic_cell_side_angstrom": 10.87, "positions_angstrom": {"Ga": [[9.912, 1.311, 10.595], [7.138, 8.615, 10.243]], "In": [[6.812, 5.583, 4.313], [8.434, 10.76, 7.86], [2.187, 7.126, 9.219], [0.024, 1.792, 7.295], [4.161, 0.611, 3.302], [10.678, 5.241, 9.947], [9.033, 7.704, 7.185], [3.526, 6.523, 6.443], [9.783, 7.042, 4.077], [1.531, 3.222, 1.67], [3.085, 2.028, 6.773], [8.249, 2.185, 5.613], [4.116, 9.291, 0.794], [7.423, 7.708, 1.968]], "O": [[5.463, 10.284, 4.51], [5.788, 4.229, 2.895], [6.472, 6.741, 0.229], [9.582, 0.546, 6.101], [0.653, 5.144, 1.141], [1.745, 1.296, 8.266], [2.915, 4.409, 2.974], [8.267, 6.445, 5.658], [7.543, 7.408, 8.741], [3.444, 9.506, 2.757], [6.22, 9.395, 1.012], [0.425, 7.344, 10.28], [4.783, 8.192, 6.246], [9.878, 3.419, 6.372], [8.578, 8.862, 3.477], [4.037, 6.093, 8.612], [1.293, 2.153, 5.529], [10.473, 3.196, 2.835], [4.403, 3.194, 7.934], [2.378, 1.507, 2.645], [4.199, 0.206, 7.271], [2.2, 8.128, 7.431], [8.538, 1.428, 0.919], [8.926, 4.761, 10.828], [1.876, 10.106, 5.302], [6.144, 7.492, 3.622], [0.418, 8.04, 2.616], [8.45, 5.943, 2.803], [7.518, 9.251, 6.585], [2.844, 7.316, 4.476], [7.861, 1.561, 3.726], [5.42, 1.354, 1.798], [10.577, 0.035, 3.197], [3.156, 7.467, 0.273], [3.507, 3.61, 0.204], [3.404, 0.094, 10.606], [7.174, 3.93, 5.61], [1.555, 5.041, 8.874], [4.967, 5.309, 5.457], [9.478, 1.534, 8.821], [7.733, 10.265, 9.704], [2.334, 4.83, 6.103], [9.988, 5.861, 7.883], [10.36, 8.416, 5.562], [10.132, 9.31, 8.127], [7.087, 4.375, 8.366], [4.376, 2.012, 5.005], [0.0, 10.537, 0.047], [5.786, 1.361, 9.925], [6.991, 1.373, 7.114], [5.255, 8.842, 9.384], [8.816, 8.45, 0.559], [0.606, 2.32, 10.864], [0.173, 5.508, 4.691]], "Zn": [[10.153, 9.526, 1.793], [10.164, 8.937, 10.026], [0.727, 9.259, 6.785], [1.62, 0.725, 10.173], [3.311, 4.229, 9.166], [9.603, 4.701, 1.802], [5.677, 4.321, 6.947], [3.381, 9.54, 6.487], [6.491, 2.556, 8.678], [9.658, 10.06, 4.694], [6.092, 8.297, 7.617], [6.608, 2.521, 2.757], [0.117, 3.557, 4.678], [0.634, 5.223, 6.866], [7.537, 5.623, 9.818], [4.889, 6.909, 10.094], [7.02, 9.082, 4.684], [1.997, 5.63, 4.14], [6.94, 0.41, 0.433], [9.458, 1.525, 2.617], [4.315, 1.842, 0.251], [4.78, 10.766, 9.073], [4.491, 8.345, 4.107], [8.509, 4.83, 6.933], [4.387, 4.449, 1.651], [4.196, 3.843, 4.389], [1.288, 0.796, 4.096], [1.244, 7.0, 1.22], [5.637, 0.622, 5.982], [1.758, 8.815, 3.793]]}}, "structure_relaxed_by_dft": {"cubic_cell_side_angstrom": 10.797, "positions_angstrom": {"Ga": [[9.799, 1.391, 10.555], [7.118, 8.698, 10.139]], "In": [[6.773, 5.491, 4.28], [8.392, 10.736, 7.81], [2.164, 7.056, 9.138], [0.062, 1.832, 7.283], [4.176, 0.589, 3.278], [10.562, 5.227, 9.896], [8.934, 7.659, 7.175], [3.473, 6.445, 6.364], [9.715, 7.009, 4.041], [1.68, 3.309, 1.602], [3.082, 2.035, 6.686], [8.242, 2.194, 5.573], [4.049, 9.209, 0.777], [7.3, 7.504, 1.898]], "O": [[5.458, 10.168, 4.457], [5.848, 4.118, 2.849], [5.995, 6.089, 0.522], [9.561, 0.568, 6.083], [0.65, 5.133, 1.121], [1.77, 1.296, 8.235], [3.05, 4.543, 2.806], [8.175, 6.432, 5.633], [7.373, 7.31, 8.835], [3.393, 9.449, 2.728], [6.155, 9.154, 0.982], [0.414, 7.311, 10.202], [4.748, 8.095, 6.182], [9.858, 3.457, 6.362], [8.512, 8.801, 3.383], [4.004, 6.049, 8.506], [1.302, 2.137, 5.492], [10.506, 3.162, 2.826], [4.379, 3.151, 7.881], [2.446, 1.573, 2.606], [4.179, 0.21, 7.184], [2.171, 8.091, 7.376], [8.428, 1.575, 0.976], [8.838, 4.676, 0.001], [1.869, 10.065, 5.262], [6.086, 7.39, 3.585], [0.386, 7.977, 2.589], [8.403, 5.861, 2.793], [7.448, 9.184, 6.6], [2.79, 7.277, 4.438], [7.871, 1.468, 3.727], [5.459, 1.239, 1.763], [10.56, 0.007, 3.181], [3.106, 7.398, 0.267], [3.54, 3.652, 0.221], [3.35, 0.106, 10.564], [7.148, 3.899, 5.612], [1.508, 4.982, 8.806], [4.909, 5.241, 5.362], [9.405, 1.605, 8.768], [7.762, 10.328, 9.709], [2.289, 4.748, 6.057], [9.883, 5.865, 7.866], [10.244, 8.377, 5.54], [10.028, 9.268, 8.091], [6.989, 4.354, 8.334], [4.381, 1.991, 4.94], [10.694, 10.505, 0.114], [5.71, 1.355, 9.863], [6.962, 1.369, 7.055], [5.197, 8.814, 9.332], [8.68, 8.261, 0.494], [0.603, 2.355, 0.019], [0.189, 5.502, 4.648]], "Zn": [[9.997, 9.428, 1.816], [10.107, 8.89, 9.98], [0.706, 9.22, 6.733], [1.58, 0.755, 10.15], [3.275, 4.178, 9.114], [9.573, 4.614, 1.825], [5.599, 4.3, 6.88], [3.364, 9.461, 6.425], [6.39, 2.533, 8.592], [9.575, 10.022, 4.661], [5.998, 8.21, 7.577], [6.713, 2.453, 2.625], [0.185, 3.556, 4.656], [0.583, 5.175, 6.814], [7.342, 5.452, 9.903], [4.896, 6.878, 9.975], [6.985, 8.947, 4.658], [2.015, 5.558, 4.055], [6.872, 0.482, 0.458], [9.483, 1.514, 2.621], [4.29, 1.887, 0.307], [4.642, 10.749, 9.005], [4.445, 8.266, 4.049], [8.422, 4.804, 6.944], [4.65, 4.814, 1.444], [4.257, 3.774, 4.165], [1.324, 0.831, 4.026], [1.281, 6.968, 1.213], [5.637, 0.596, 5.916], [1.709, 8.776, 3.764]]}}, "run_times": ["melt and quench on the learned potential PET-MAD-S 1.6, 6 runs (98 to 100 atoms): 4,355 to 5,673 s each on 4 vCPUs (Intel Xeon).", "r²SCAN response to a field in our DFT code, 4 runs (98 to 100 atoms): 26 to 36 s each on one H100."]}